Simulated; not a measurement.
{"fragment": "Cu(P(CH3)3)Cp", "formula": "CuPC8H14", "covered_by": "Cu*, 40 in the cell, or 21.9 a nm²", "abbreviations": {"Cp": "cyclopentadienyl, C5H5"}, "face": "θ-CuAl₂(001)", "about": "Part of a network of reactions for the thermal atomic layer deposition of CuAl2 on itself. The slab was cut from the crystal at rev-vdW-DF2's lattice (a = 6.044, c = 4.870 Å), and is 7.1 Å thick, with its lowest 55% of atoms held and Al outermost. In rev-vdW-DF2 it had the lowest surface energy of 29 endings of 9 low-index faces that aren't polar, each in its smallest cell, at chemical potentials midway between those of the film's equilibria with its two neighbouring solids. In rev-vdW-DF2's tests of this slab with Cl, CO and an adatom, a finer k-mesh than the energies' moved an energy of adsorption by up to 0.07 eV (5.8%), a wider cell (where the site was the same) by 0.02 eV (1.8%), and more held layers by 0.10 eV (8.0%), where the percentages are of those energies' mean size. The film is taken to be this form of the crystal, though it may grow in another, or be amorphous.", "method": "Plane-wave PAW DFT in our DFT code. rev-vdW-DF2 made the structures and vibrations, from starts that learned potentials proposed, and r²SCAN+rVV10, optB88-vdW and RPBE are single points on those structures. optB88-vdW is close kin to rev-vdW-DF2, so their agreement shows little. RPBE has no dispersion, so it binds large fragments too weakly, to the slab and to each other. A star marks what is adsorbed. Energies are electronic, with no zero-point energy unless they say so. PET-MAD ran with D3 dispersion. The slab is Al80Cu30, with its lowest 60 atoms held, in a cell of 1.83 nm² by 27.5 Å, with a dipole correction. Its k-mesh is 2×2 shifted for structures and 3×3 for energies, which are extrapolated from a Gaussian smearing of 0.2 eV. Each energy had a search for lower electronic states. rev-vdW-DF2's also tested for a magnet, and the other methods have spin only where it found one. In a bond or a structure the slab's atoms are marked (s) and the layer's (l), and z is from the slab's highest atom under the layer alone. Atoms count as bonded within 1.22 times the sum of their covalent radii plus 0.1 Å, and hollows of different stacking aren't told apart. Wavenumbers are with the slab held still, so by the reduced mass the stretch of a bond to one of its atoms is too low, by up to about half where that atom is much the lighter. The layer is held still too, so the stretch of a heavy atom's bond to one of its light atoms can be several times too low. The layer serves as the surface. Its atoms stay near their places in the lowest arrangement found in which all touch the slab, and none of the slab's moves by over about 1.8 Å. Each energy is taken against that layer alone. Whatever the equation names is added to the whole layer. Whether such a layer would form, or last at a process's temperature, isn't tested here.", "the_layer_alone_in_rev-vdW-DF2": {"copies_by_their_bonds": {"Cu to 1 Al": 15, "Cu to 4 Al": 12, "Cu to 6 Al and 2 Cu": 3, "Cu to 2 Al": 3, "Cu to 3 Al and 1 Cu": 2, "Cu to 3 Al": 2, "Cu to 7 Al and 2 Cu": 1, "Cu to 6 Al and 1 Cu": 1, "Cu to 6 Al": 1}, "contacts_of_bonding_length_between_copies": {"Cu–Cu": 100}, "it_rebuilds_the_face": "It moves atoms of the slab by up to about 1.6 Å."}, "known_errors": ["Against 9 binding energies of H, O and small molecules on Ru, Rh and Ir, derived from measurements, the mean absolute error was 0.33 eV (29% of the mean size) in rev-vdW-DF2, 0.49 (43%) in r²SCAN+rVV10, 0.33 (29%) in optB88-vdW and 0.29 (25%) in RPBE. In rev-vdW-DF2, all of them were too strong. RPBE's error is mostly that of NH₃ and two alkanes, which it binds too weakly or not at all. In rev-vdW-DF2, 7 differences between them of over 0.2 eV (0.61 on average) were 25% off, and 100% had the right sign. So rev-vdW-DF2 missed our pass mark (0.2 eV and 25%, with differences under 50% off and 85% right in sign). Trends between faces are barely tested. No measured case had a halogen, a precursor or a large ligand, or was on Mo or a compound.", "In all 26 whole reactions that were checked against tabulated enthalpies (of metal halides, carbonyls and RuO₄), all four methods put the way from the gaseous precursor to the film too far uphill, by a mean 1.6 to 1.9 eV a molecule (47% to 57% of the mean size). Their spread doesn't show this error, and how it's shared among the steps is unknown.", "That check is of clean faces. Among spectators only two values were checked, water's binding among O on Ru and CO's barrier to burning among O on Rh (with 0.44 of a layer, against the measured 0.5), and the mean absolute error was 0.18 eV (20% of the mean size) in rev-vdW-DF2, 0.33 (37%) in r²SCAN+rVV10, 0.18 (21%) in optB88-vdW and 0.27 (30%) in RPBE. These are too few for a pass.", "A lower arrangement may exist. A fragment that is no step's reactant has seldom had such a start.", "Of 161 random states and tops on covered faces, a search twice as long from another seed found one lower by over 0.1 eV for 29 (18%), by 1.12 eV at most, and only a higher one for 25. It found one for 1 of the 2 that had none.", "In 14 random cases with no spin in the narrower cells, VASP's r²SCAN+rVV10 gave the saddles' heights over their two ends within 0.008 eV of this program's on average (1.0% of their mean size), and 0.04 eV at worst."], "search": "The learned potential PET-MAD relaxed 112 starts, and then 96 changes to the lowest. The starts brought the free molecule down onto the layer, and as that could bond its centre to the surface, 24 more were docked. Another learned potential relaxed the lowest again, with more starts. DFT relaxed 4 of the proposed structures.", "reaction": "Cu(P(CH3)3)Cp(g) → Cu(P(CH3)3)(Cp)*", "its_energy_eV": {"covered": {"rev-vdW-DF2": -2.63, "r²SCAN+rVV10": -3.12, "optB88-vdW": -2.75, "RPBE": -0.81, "range": "2.31 eV, 99% of their mean size (0.49 eV without RPBE)", "signs": "agree"}, "clean": {"rev-vdW-DF2": -1.77, "r²SCAN+rVV10": -1.78, "optB88-vdW": -1.93, "RPBE": -0.47}}, "rise_from_the_clean_face_eV": {"rev-vdW-DF2": -0.86, "r²SCAN+rVV10": -1.34, "optB88-vdW": -0.82, "RPBE": -0.34, "range": "1.00 eV, 119% of their mean size (0.52 eV without RPBE)", "signs": "agree"}, "in_rev-vdW-DF2": {"bonded": "Cu to 4 Cu; C to 1 Cu (×3)", "bonded_on_the_clean_face": "Cu to 3 Al; C to 1 Al", "bonds_to_the_slab_Å": {"Cu1–Cu(l)": [2.42, 2.5, 2.77, 2.8], "C15–Cu(l)": [2.23], "C17–Cu(l)": [2.21], "C23–Cu(l)": [2.16]}, "own_bonds_Å": {"Cu1–P6": 2.27, "C2–P6": 1.83, "P6–C7": 1.84, "P6–C11": 1.83, "C15–C17": 1.42, "Cu1–C19": 2.32, "C17–C19": 1.43, "C19–C21": 1.43, "C15–C23": 1.44, "C21–C23": 1.42}, "bader_charge_e": 0.01, "bader_charges_e": {"Cu1": 0.19, "C2": -0.53, "P6": 1.54, "C7": -0.51, "C11": -0.56, "C15": -0.12, "C17": -0.12, "C19": -0.12, "C21": -0.1, "C23": -0.14}, "work_function_eV": {"the_layer_alone": 4.74, "with_it": 3.92}, "wavenumbers_cm-1": "32 39 52 72 74 78 89 113 119 154 159 177 189 208 212 230 245 246 249 267 329 579 590 646 670 703 716 719 745 772 800 807 822 829 834 841 928 932 935 972 996 1034 1042 1079 1234 1267 1268 1290 1322 1324 1386 1387 1392 1399 1401 1404 1418 1424 2914 2923 2947 2992 3000 3013 3022 3024 3043 3100 3104 3116 3121 3138", "structure_Å": "Cu1 0.00 0.00 3.44; C2 -2.18 1.67 5.48; H3 -2.86 1.86 4.64; H4 -2.34 2.44 6.26; H5 -2.42 0.68 5.89; P6 -0.45 1.71 4.86; C7 0.54 1.60 6.41; H8 0.44 0.61 6.88; H9 1.60 1.77 6.17; H10 0.21 2.37 7.12; C11 -0.21 3.47 4.45; H12 -0.89 3.77 3.64; H13 0.82 3.63 4.10; H14 -0.41 4.10 5.33; C15 1.07 -3.55 4.25; H16 1.21 -4.61 4.01; C17 -0.15 -2.94 4.65; H18 -1.10 -3.45 4.78; C19 0.14 -1.62 5.11; H20 -0.56 -1.03 5.70; C21 1.55 -1.42 5.01; H22 2.11 -0.57 5.39; C23 2.13 -2.60 4.47; H24 3.20 -2.85 4.47; Cu(l) -0.76 1.72 1.37; Cu(l) 1.81 0.99 2.03; Cu(l) 0.18 -0.72 1.14; Cu(l) 2.19 -1.47 2.62; Cu(l) -0.06 -2.91 2.45"}, "doubts": ["Some of these results are doubtful; see the notes after them."], "notes_on_the_results": {"doubts": ["Cu(P(CH3)3)(Cp)* has a ring that lies on the surface, and holds its Cu by only one carbon, so it's well on the way to splitting.", "On PET-MAD 22 of 112 starts of Cu(P(CH3)3)(Cp)* broke up, so it may split as it lands. Its state is only the lowest that stayed whole.", "The layer itself may not last. In rev-vdW-DF2 a structure of it in which one of the slab's atoms left its site lay 0.98 eV lower, and was set aside."]}, "run_times": ["a search for a fragment's layers with the learned potential PET-MAD (153 atoms): 6,309 s on 16 vCPUs (AMD EPYC).", "anneals by molecular dynamics, and relaxations with a learned potential, and not DFT (150 atoms): 49 s on one shared H100.", "relaxations with a learned potential, and not DFT, 2 runs (150 to 174 atoms): 2 to 47 s each on one shared H100.", "rev-vdW-DF2 relaxation of a slab in our DFT code, 8 runs (150 to 174 atoms): 393 to 1,475 s each on 16 vCPUs (AMD EPYC, Intel Xeon).", "a run of our DFT code that needed more memory, 4 runs (150 to 174 atoms): 396 to 640 s each on 16 vCPUs (AMD EPYC, Intel Xeon).", "rev-vdW-DF2 single point on a slab in our DFT code, with a search for lower electronic states, 4 runs (150 to 174 atoms): 232 to 579 s each on 32 vCPUs (AMD EPYC, Intel Xeon).", "a search for a fragment's poses with the learned potential PET-MAD (174 atoms): 3,253 s on 16 vCPUs (Intel Xeon).", "r²SCAN+rVV10 single point on a slab in our DFT code, with a search for lower electronic states, 2 runs (150 to 174 atoms): 377 to 415 s each on 16 vCPUs (AMD EPYC, Intel Xeon).", "optB88-vdW single point on a slab in our DFT code, with a search for lower electronic states, 2 runs (150 to 174 atoms): 134 to 139 s each on 16 vCPUs (AMD EPYC, Intel Xeon).", "RPBE single point on a slab in our DFT code, with a search for lower electronic states, 2 runs (150 to 174 atoms): 101 to 112 s each on 16 vCPUs (AMD EPYC, Intel Xeon).", "rev-vdW-DF2 single point on a slab in our DFT code, with a search for lower electronic states (150 atoms): 130 s on 16 vCPUs (Intel Xeon).", "rev-vdW-DF2 force constants of an adsorbate by finite differences in our DFT code, 4 runs (174 atoms): 1,368 to 2,950 s each on 16 vCPUs (AMD EPYC, Intel Xeon)."]}